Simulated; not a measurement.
{"formula": "BeSnN2", "space_group": "I-42d", "property": "band gap", "method": {"name": "HSE06, without phonons or spin–orbit coupling, but for the values that name the coupling", "program": "dft", "known_error": "In our tests on 150 semiconductors to which it gave 1 to 4 eV, HSE06 missed the measured gap by 0.3 eV on average, and was up to about 1 eV too narrow in ionic ones."}, "notes": ["The change that spin–orbit coupling makes to the gap is from HSE06 made self-consistent with it."], "caution": "The crystal's structure or ground state is in some doubt; see the notes after the results.", "values": {"band_gap_eV": 2.45, "gap_type": "direct", "valence_top_at": "Γ", "conduction_bottom_at": "Γ", "least_direct_gap_eV": 2.45, "band_gap_with_spin_orbit_eV": 2.44, "least_direct_gap_with_spin_orbit_eV": 2.44}, "structure": {"cell": {"a": 4.433, "c": 8.963}, "sites": [["Be", "4a", 0, 0, 0], ["Sn", "4b", 0, 0, 0.5], ["N", "8d", 0.1978, 0.25, 0.125]], "relaxed_in": "r²SCAN", "starting_structure": "a calculated one from the Open Quantum Materials Database"}, "ground_state": {"method": "r²SCAN", "program": "dft", "energy_above_hull_meV_per_atom": 85, "band_gap_eV": 1.71, "band_gap_with_spin_orbit_eV": 1.71, "magnetic_order": "none"}, "notes_on_the_results": {"notes": ["The remaining notes are on the crystal's structure and ground state.", "Another structure of this formula, one built by analogy with a form of BeSiN₂, in space group Pna2_1, lies 28 meV per atom below the crystal."]}, "run_times": {"this_property": ["HSE06 single point, 2 runs (8 atoms): 6 s (75 k-points) and 8 s (5×5×5 k-mesh) on 16 vCPUs (AMD EPYC).", "HSE06+SOC single point (8 atoms, 75 k-points): 16 s on 16 vCPUs (AMD EPYC).", "Together these used 8.0 vCPU-minutes."]}}